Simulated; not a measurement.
{"formula": "MnCoNiIn", "space_group": "F-43m", "property": "orbital make-up of the electronic states", "method": {"name": "r²SCAN, with Löwdin's projections of the states", "program": "our DFT code", "known_error": "In our tests on 61 crystals, our DFT code and VASP agreed within 0.05 eV on a centre and 1 point on a share nine times in ten, but another choice of orbitals often changes a share by 10 to 60% of itself, and typically moves a centre by 0.1 eV, or by 0.3 for an early metal's d and 0.7 for a metal's p."}, "notes": ["Our DFT code projects the states on free atoms' orbitals, made orthogonal by Löwdin's method, and our own script averages over energy, so counts and shares are approximate.", "A shell's centre is the mean energy of the middle 80% of its filled states, over all its element's atoms, and its marks are the means around their 10% and 90% points. Its count includes its share of the bonds, so a formally empty shell has one too.", "Energies are from the Fermi level, and states are counted down to −12 eV, or −17 for In 5s and In 5p. A shell may have gaps between its marks, so its centre is a mean and needn't be a level. Weight in a distant band can pull a mark far out, and the centre too.", "Densities of states are of both spins, and are converged to about 5%, except beside narrow peaks and in dips. Those at the Fermi level are averaged over about 0.1 eV, so beside a steep edge they take in its tail.", "The rest of the states lies in shells that aren't named, such as most elements' outer s, or in no orbital, as between the atoms. Most metals' empty p shells aren't projected on, so their neighbours' counts and shares take in part of that weight.", "These states are calculated without spin–orbit coupling, which would split In 5p.", "The remaining notes are on the crystal's structure and ground state.", "r²SCAN puts the magnetic metals Cr, Fe and Co too low in energy beside many of their compounds, so one that has been made can seem unstable, most of all where that element is among its competing phases.", "r²SCAN can give a metal moments that are too large, or that the real one lacks, and can choose the wrong order."], "structure": {"cell": {"a": 6.009}, "sites": [["Mn", "4a", 0, 0, 0], ["Co", "4c", 0.25, 0.25, 0.25], ["Ni", "4d", 0.75, 0.75, 0.75], ["In", "4b", 0.5, 0.5, 0.5]], "relaxed_in": "r²SCAN", "starting_structure": "a calculated one from the Open Quantum Materials Database"}, "values": {"filled_shells": {"Mn 3d": {"electrons_per_atom": 5.6, "centre_eV": -2.5, "lower_mark_eV": -4.1, "upper_mark_eV": -1.0}, "Co 3d": {"electrons_per_atom": 7.9, "centre_eV": -1.83, "lower_mark_eV": -3.6, "upper_mark_eV": -0.7}, "Ni 3d": {"electrons_per_atom": 8.9, "centre_eV": -1.92, "lower_mark_eV": -3.4, "upper_mark_eV": -1.0}, "In 5s": {"electrons_per_atom": 1.3, "centre_eV": -6.73, "lower_mark_eV": -8.7, "upper_mark_eV": -2.9}, "In 5p": {"electrons_per_atom": 2.8, "centre_eV": -3.47, "lower_mark_eV": -6.2, "upper_mark_eV": -0.9}}, "states_at_the_fermi_level_per_eV_per_atom": 0.32, "mean_states_per_eV_per_atom_in_ranges_from_the_fermi_level": {"−1.5 to 0 eV": 1.3, "−0.3 to 0 eV": 0.41, "0 to 0.3 eV": 0.26, "0 to 1.5 eV": 0.42}, "shares_at_the_fermi_level_percent": {"Co 3d": 26, "Mn 3d": 23, "In 5p": 18, "Ni 3d": 17, "In 5s": 3, "the rest": 13}, "states_at_the_fermi_level_per_eV_per_atom_of_its_element": {"Mn 3d": 0.29, "Co 3d": 0.33, "Ni 3d": 0.21, "In 5s": 0.038, "In 5p": 0.23}}, "ground_state": {"method": "r²SCAN", "program": "our DFT code", "energy_above_hull_meV_per_atom": 62, "magnetic_order": "ferromagnetic"}, "notes_on_the_results": {"notes": ["Within 1.5 eV of the Fermi level the density of states, per eV and atom and averaged over about 0.1 eV, is highest (2.70) at the lower end of that range. Within 1.5 eV of the Fermi level it is lowest (0.18) at +0.55 eV."]}, "run_times": {"this_property": ["Our DFT code, r²SCAN single point with density of states (4 atoms, 10×10×10 k-mesh, 19×19×19 k-mesh for the density of states, spin-polarised): 43 s on 4 vCPUs (AMD EPYC)."]}}